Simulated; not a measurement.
{"formula": "TbCu4In", "space_group": "F-43m", "property": "electric field gradients and quadrupole couplings", "method": {"name": "r²SCAN", "program": "our DFT code", "known_error": "In our tests on 74 crystals, 83 quadrupole couplings of various elements lay typically 10% from the measured ones, and within 25% four times in five, though small ones can be far off."}, "notes": ["The gradients are for atoms at rest. Vzz is the tensor's principal value of largest size. A coupling is the size of eQVzz/h, for the isotope's tabulated quadrupole moment Q (Stone, IAEA, INDC(NDS)-0833, 2021).", "Spin–orbit coupling is left out, which can move the gradients at and beside In. In our tests it moved some heavy elements' by next to nothing, and Bi's in Bi₂Se₃ by over half.", "In our tests on five metals of lanthanides with 4f in the core, each relaxed in both codes, our DFT code's and VASP's gradients at atoms other than the lanthanide and Pt differed by up to a quarter, and small ones and their asymmetries by more.", "Any hyperfine field from the 4f moments of Tb is left out.", "The remaining notes are on the crystal's structure and ground state.", "Tb is calculated as trivalent, with its 4f electrons held in the core, so their moment and levels are left out. Its PAW file is pslibrary's, regenerated with an added f projector that was set by agreement with VASP."], "values": {"sites": {"Tb": {"Vzz_1e21_V_per_m2": 0.0}, "Cu": {"Vzz_1e21_V_per_m2": -5.49, "asymmetry": 0.0, "Vzz_axis": "along ⟨111⟩", "isotope": "63Cu", "quadrupole_coupling_size_MHz": 29.2, "highest_NQR_line_MHz": 14.6}, "In": {"Vzz_1e21_V_per_m2": 0.0}}}, "structure": {"cell": {"a": 7.178}, "sites": [["Tb", "4a", 0, 0, 0], ["Cu", "16e", 0.6245, 0.6245, 0.6245], ["In", "4c", 0.25, 0.25, 0.25]], "relaxed_in": "r²SCAN", "starting_structure": "a calculated one from the Materials Project"}, "ground_state": {"method": "r²SCAN", "program": "our DFT code", "energy_above_hull_meV_per_atom": 0, "magnetic_order_without_4f_moments": "none"}, "notes_on_the_results": {"notes": ["Among the atoms of Cu, Vzz lies along 4 different directions.", "By Löwdin's projections, Cu's d orbitals hold 9.75 electrons, and dxy + dx²−y² − (dxz + dyz)/2 − dz² is −0.02, with z along the axis of Vzz. These counts move charge from anions to cations, so they compare only between sites with like neighbours, and to about 0.03 electron. A positive imbalance makes Vzz more positive, but uneven p orbitals, which aren't counted, often outweigh it."]}, "run_times": {"this_property": ["Our DFT code, r²SCAN single point with electric field gradients, 2 runs (6 atoms): 23 s (2,000 k-points) and 38 s (16×16×16 k-mesh) on 4 vCPUs (AMD EPYC).", "Our DFT code, r²SCAN single point (6 atoms, 1,024 k-points): 19 s on 4 vCPUs (AMD EPYC).", "Together these used 5.3 vCPU-minutes."]}}